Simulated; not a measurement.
{"formula": "Cu3Zn", "space_group": "Pm-3m", "property": "electric field gradients and quadrupole couplings", "method": {"name": "r²SCAN", "program": "dft", "known_error": "In our tests on 74 crystals, 83 quadrupole couplings of various elements lay typically 10% from the measured ones, and within 25% four times in five, though small ones can be far off."}, "notes": ["The gradients are for atoms at rest. Vzz is the tensor's principal value of largest size. A coupling is the size of eQVzz/h, for the isotope's tabulated quadrupole moment Q (Stone, IAEA, INDC(NDS)-0833, 2021)."], "structure": {"cell": {"a": 3.625}, "sites": [["Cu", "3c", 0, 0.5, 0.5], ["Zn", "1a", 0, 0, 0]], "relaxed_in": "r²SCAN", "starting_structure": "a calculated one from the Alexandria database"}, "values": {"sites": {"Cu": {"Vzz_1e21_V_per_m2": -1.91, "asymmetry": 0.0, "Vzz_axis": "along ⟨100⟩", "isotope": "63Cu", "quadrupole_coupling_size_MHz": 10.2, "highest_NQR_line_MHz": 5.09}, "Zn": {"Vzz_1e21_V_per_m2": 0.0}}}, "ground_state": {"method": "r²SCAN", "program": "dft", "energy_above_hull_meV_per_atom": 0, "magnetic_order": "none"}, "notes_on_the_results": {"notes": ["Among the atoms of Cu, Vzz lies along 3 different directions.", "By Löwdin's projections, Cu's d orbitals hold 9.81 electrons, and dxy + dx²−y² − (dxz + dyz)/2 − dz² is 0.00, with z along the axis of Vzz. These counts move charge from anions to cations, so they compare only between sites with like neighbours, and to about 0.03 electron. A positive imbalance makes Vzz more positive, but uneven p orbitals, which aren't counted, often outweigh it."]}, "run_times": {"this_property": ["r²SCAN single point with electric field gradients, 2 runs (4 atoms): 13 s (8,788 k-points) and 30 s (21,296 k-points) on 4 vCPUs (AMD EPYC).", "r²SCAN single point (4 atoms, 4,394 k-points): 12 s on 4 vCPUs (AMD EPYC).", "Together these used 3.7 vCPU-minutes."]}}